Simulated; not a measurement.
{"formula": "MgZn4O5", "space_group": "P3m1", "property": "point defect", "of": {"defect": "interstitial H"}, "method": {"name": "DD-RSH-CAM supercell at one k-point, with the atoms held where r²SCAN left them after a search in PBEsol, and corrected for its size", "program": "VASP 6.6.1, with our DFT code for the band gap and the permittivities, and pydefect 0.10.1 for the correction", "known_error": "Hydrogen's levels were 0.13 eV from measured ones on average in eight semiconductors."}, "notes": ["Charges from +1 to −1 were calculated, in a supercell of 180 atoms whose images lie 9.7 Å apart. There, at one mean-value k-point, away from Γ, VASP relaxed twelve defect structures with PBEsol, and then, with r²SCAN, the best at each charge that the defect held. A relaxation stops, often at its first step in the second functional, once it is predicted to gain under 4 meV more in the first or 8 meV in the second, and that gain is counted. One that runs out of steps may have up to 50 meV left. The size correction (after Kumagai and Oba) uses a static permittivity of 8.1 to 8.7 by axis.", "VASP then ran DD-RSH-CAM on four of the defect's structures and on the perfect cell, with the atoms held. Those are the states that were stable in r²SCAN or might become so, and the hybrid hasn't tested any other charge. The valence-band top is the perfect cell's highest level, moved by r²SCAN's step from its k-point to the true top, and the gap of 4.4 eV is DD-RSH-CAM's by our DFT code. DD-RSH-CAM's share of exact exchange falls from 100% at short range to 25% at long range, which is the inverse of the crystal's electronic permittivity, and is half way between at 0.4 Å.", "The exact exchange is cut off at 8.0 Å, the radius of a sphere of the supercell's volume, but the nearest images lie only 9.7 Å apart. A bond's or an ion's electrons spread over an Å or two, so they partly exchange with their own copies, which lowers the valence band, and can put a level in DD-RSH-CAM too high in the gap by perhaps 0.2 eV.", "Only its likeliest places were calculated, so a lower one may have been missed.", "The remaining notes are on the crystal's structure and ground state.", "The gap of an oxide of Zn, Cd, In or tetravalent Sn in r²SCAN is often half the real one."], "caution": "Some of these results are doubtful; see the notes after them.", "structure": {"cell": {"a": 3.245, "c": 25.895}, "sites": [["Mg", "1a", 0, 0, 0], ["Mg", "1a", 0, 0, 0.1993], ["Zn", "1a", 0, 0, 0.3981], ["Zn", "1a", 0, 0, 0.5985], ["Zn", "1a", 0, 0, 0.799], ["Zn", "1b", "1/3", "2/3", 0.0984], ["Zn", "1b", "1/3", "2/3", 0.2978], ["Zn", "1b", "1/3", "2/3", 0.4983], ["Zn", "1b", "1/3", "2/3", 0.6988], ["Zn", "1b", "1/3", "2/3", 0.8992], ["O", "1a", 0, 0, 0.1229], ["O", "1a", 0, 0, 0.3215], ["O", "1a", 0, 0, 0.522], ["O", "1a", 0, 0, 0.7224], ["O", "1a", 0, 0, 0.9235], ["O", "1b", "1/3", "2/3", 0.0221], ["O", "1b", "1/3", "2/3", 0.2214], ["O", "1b", "1/3", "2/3", 0.4218], ["O", "1b", "1/3", "2/3", 0.6222], ["O", "1b", "1/3", "2/3", 0.8227]], "relaxed_in": "r²SCAN", "starting_structure": "a calculated one from the Materials Project"}, "values": {"stable_charges": null, "transition_levels": null}, "ground_state": {"method": "r²SCAN", "program": "our DFT code", "energy_above_hull_meV_per_atom": 22, "magnetic_order": "none"}, "notes_on_the_results": {"notes": ["Its levels in DD-RSH-CAM aren't settled, since the exact exchange reaches too far for a supercell of this shape.", "Counting from the valence-band top, the study from r²SCAN's energies, in HSE06's gap of 2.7 eV, has (+1/0) shallow, about 0.054 eV from the conduction-band bottom by a hydrogen-like model.", "These further numbers aren't settled. By DD-RSH-CAM's own states, at +1, 0 and −1, (+1/0) lies 0.01 eV below the conduction-band bottom. The energy of so spread an electron depends on the cell. At its one k-point, the perfect crystal's lowest empty level lies 0.80 eV above the conduction-band bottom, and the electron gains up to 0.35 eV by exchange with itself."]}, "run_times": {"this_property": ["Our DFT code, r²SCAN DFPT permittivity and Born charges with their ground state (20 atoms, 144 k-points, further k-points of its own for the field's response): 56 s on 16 vCPUs (AMD EPYC).", "Our DFT code, RPA@r²SCAN dielectric matrix at one q-point with its ground state (20 atoms, 9 k-points, 985 empty bands, 150 eV screening cutoff): 44 s on 16 vCPUs (AMD EPYC).", "Our DFT code, DD-RSH-CAM single point (20 atoms, 144 k-points): 3.5 min on 16 vCPUs (Intel Xeon).", "Our DFT code, r²SCAN single point (20 atoms, 49 k-points): 9 s on 4 vCPUs (AMD EPYC).", "Our DFT code, HSE06 single point (20 atoms, 144 k-points): 2.2 min on 16 vCPUs (AMD EPYC).", "Our DFT code, r²SCAN single point with band energies (20 atoms, 144 k-points, bands at 4 k-points): 19 s on 4 vCPUs (AMD EPYC).", "Our DFT code, r²SCAN DFPT Γ-point phonons, permittivity and Born charges with their ground state (20 atoms, 144 k-points, further k-points of its own for the field's response): 92 s on 16 vCPUs (AMD EPYC).", "pydefect, finite-size charge corrections, 14 runs: 2 to 3 s each on 4 vCPUs, summing to 35 s.", "Its runs, timed or not, include those on the perfect crystal, and the semilocal search for the defect's structures."]}}